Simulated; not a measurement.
{"formula": "Li5Hg3", "space_group": "Cmmm", "property": "relaxed structure and formation energy", "method": {"name": "r²SCAN", "program": "our DFT code", "known_error": "On alloys and other crystals with few anions or none in our tests, it missed measured formation enthalpies by 0.05 eV per atom and volumes by 1.5% on average. Its competing phases and elements may have used any of our builds. Put on one zero, their energies agreed within 0.13 meV per atom in nine of ten, but about one magnetic run in fifty ended in another state."}, "notes": ["The values with spin–orbit coupling rest on a further run, with no atom moved. All the others leave it out. In our tests on six compounds, our DFT code and VASP differed by 0.01 eV per atom on average in the coupling's effect on the formation energy.", "The hull is built from a list of measured and predicted phases of these elements, in the same method. Most of those were relaxed by a learned potential and then loosely by DFT, which in a few left the potential's cell as it was.", "The states at the Fermi level are averaged over about 0.1 eV.", "A label such as Li1 counts that element's sites, in the structure's order.", "The formation energy is relative to bcc Li and solid Hg."], "values": {"formation_energy_eV_per_atom": -0.335, "energy_above_hull_meV_per_atom": 6, "cohesive_energy_eV_per_atom": 1.49, "band_gap_eV": 0.0, "states_at_fermi_level_per_eV_per_atom": 0.34, "unenhanced_sommerfeld_coefficient_mJ_per_K2_per_mol_of_atoms": 0.81, "density_g_per_cm3": 7.57, "volume_Å3_per_atom": 17.46, "magnetic_order": "none", "formation_energy_with_spin_orbit_eV_per_atom": -0.373, "band_gap_with_spin_orbit_eV": 0.0, "states_at_fermi_level_with_spin_orbit_per_eV_per_atom": 0.34, "dimensions_of_bonding": 3, "is_polar": false, "nearest_neighbours_Å": {"Li–Hg": 2.77, "Li–Li": 2.83}, "neighbours": {"Li1": "8 Li (4 at 2.83 and 4 at 2.89 Å) and 6 Hg (4 at 3.14 and 2 at 3.33 Å)", "Li2": "6 Hg at 2.83 Å and 8 Li (2 at 2.83, 4 at 3.24 and 2 at 3.33 Å)", "Li3": "6 Hg (2 at 2.77, 2 at 2.78 and 2 at 2.89 Å) and 7 Li (2 at 2.89, 1 at 3.13 and 4 at 3.24 Å)", "Hg1": "10 Li (4 at 2.77, 4 at 2.83 and 2 at 3.33 Å) and 4 Hg at 3.34 Å", "Hg2": "10 Li at 2.78 to 3.14 Å"}, "lowest_mixture_of_other_formulas": [{"formula": "Li2Hg", "space_group": "Cmcm", "share_of_atoms": 0.75, "formation_energy_eV_per_atom": -0.327, "structure_is_from": "Alexandria"}, {"formula": "LiHg", "space_group": "Pm-3m", "share_of_atoms": 0.25, "formation_energy_eV_per_atom": -0.379, "structure_is_from": "the Materials Project"}], "energy_above_that_mixture_meV_per_atom": 5}, "structure": {"cell": {"a": 6.662, "b": 9.17, "c": 4.572}, "sites": [["Li", "2a", 0, 0, 0], ["Li", "4e", 0.25, 0.25, 0], ["Li", "4h", 0.2653, 0, 0.5], ["Hg", "2b", 0.5, 0, 0], ["Hg", "4j", 0, 0.2343, 0.5]], "relaxed_in": "r²SCAN", "before_relaxation": {"source": "a calculated one from the Alexandria database", "space_group": "Cmmm", "cell": {"a": 6.819, "b": 9.163, "c": 4.573}, "sites": [["Li", "2a", 0, 0, 0], ["Li", "4e", 0.25, 0.25, 0], ["Li", "4h", 0.2685, 0, 0.5], ["Hg", "2b", 0.5, 0, 0], ["Hg", "4j", 0, 0.2315, 0.5]]}}, "notes_on_the_results": {"notes": ["DFT reaches this structure both by itself and after a learned potential has taken the relaxation's first steps. No distortion of lower symmetry was looked for, except any that an order of spins or orbitals brings, so the crystal may be unstable against one.", "The crystal lies 6 meV per atom above another structure of this formula, one built by analogy with a form of LiMg₄Hg₃, in space group R-3m. That structure has a formation energy of −0.341 eV per atom and 17.2 Å³ per atom, and is listed with 8 atoms in its primitive cell. On its own mesh of k-points, that structure's gap is zero in r²SCAN.", "The relaxed crystal is itself among the listed phases, one from Alexandria.", "No lower state came from starting with parallel spins."]}, "run_times": {"relaxation_and_ground_state": ["The learned potential PET-MAD, first guess at the structure, which DFT may not use (8 atoms): 19 s on 4 vCPUs (AMD EPYC).", "Our DFT code, r²SCAN single point, 6 runs (8 atoms): from 3 s (240 k-points, light settings) to 6 s (648 k-points) on 4 vCPUs (AMD EPYC), summing to 32 s.", "Our DFT code, r²SCAN relaxation, 4 runs (8 atoms): from 7 s (648 k-points, 6 steps) to 33 s (288 k-points, 10 steps) on 16 vCPUs, summing to 58 s.", "Our DFT code, r²SCAN relaxation (8 atoms, 96 k-points, 6 steps): 6 s on 4 vCPUs (AMD EPYC).", "Our DFT code, r²SCAN single point with band energies (8 atoms, 288 k-points, bands at 260 k-points): 8 s on 16 vCPUs (Intel Xeon).", "Our DFT code, r²SCAN single point with density of states (8 atoms, 175 k-points, 1,400-point k-mesh for the density of states): 4 s on 16 vCPUs (AMD EPYC).", "Our DFT code, r²SCAN+SOC single point with density of states (8 atoms, 175 k-points, 1,400-point k-mesh for the density of states): 9 s on 16 vCPUs (AMD EPYC).", "Together these used 25 vCPU-minutes."]}}